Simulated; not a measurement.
{"formula": "ScPSe3", "space_group": "R-3", "property": "optical response and colour of a metal", "method": {"name": "r²SCAN+rVV10", "program": "dft", "known_error": "In our tests on 21 metals, its reflectance near 633 nm missed the measured one by 4 percentage points in the median, but by 19 to 28 in copper, TiN and AuAl₂, and in an earlier test by 38 in VN."}, "notes": ["The spectrum is that of independent particles, without local fields or spin–orbit coupling. The free electrons' damping isn't calculated, but taken as 0.1 eV. The transitions between bands are smeared by 0.1 eV, and their lifetimes, which would smooth peaks and dips, are left out.", "A reflectance is a flat surface's at normal incidence, and the colour is that of its mirror reflection in daylight. They and ε are means over polarisations. The film is free-standing and has that mean ε, and the sunlight is AM1.5G. The sphere is far smaller than the wavelength, and a value for a range is a mean over photon energy. The dip is the lowest clear local minimum from 390 to 750 nm, and its place is only rough.", "Local fields would change ε most for light polarised perpendicular to its layers.", "The lowest plasmon is taken as the first energy at which ε₁ rises through zero with an ε₂ under 2, or under 5 if that zero is sharp. The strongest peak of energy loss can lie far higher."], "structure": {"cell": {"a": 6.507, "c": 19.46}, "sites": [["Sc", "6c", 0, 0, 0.1669], ["P", "6c", 0, 0, 0.442], ["Se", "18f", 0.001, 0.3429, 0.5855]], "relaxed_in": "r²SCAN+rVV10", "starting_structure": "a calculated one from the Open Quantum Materials Database"}, "values": {"unscreened_plasma_energy_of_free_electrons_eV": 2.05, "least_unscreened_plasma_energy_over_polarisations_eV": 0.7, "polarisation_of_plasmon_and_onset": "across c", "lowest_plasmon_eV": 1.64, "interband_onset_eV": null, "width_of_clear_window_above_plasmon_eV": 0.0, "reflectance_percent": {"450 nm": 33, "550 nm": 23, "633 nm": 18, "650 nm": 17}, "permittivity_at_633_nm": {"ε1": 6.0, "ε2": 1.0}, "dip_in_reflectance": {"wavelength_nm": 730, "reflectance_percent": 10}, "interband_ε2": {"0.5 eV": 15, "0.75 eV": 23, "1 eV": 13, "1.25 eV": 12, "1.5 eV": 2.0, "2 eV": 1.1, "3 eV": 5.8, "5 eV": 8.7}, "colour_CIELAB": {"L*": 55, "a*": -3, "b*": -14, "C*": 14}, "sunlight_absorbed_by_an_opaque_piece_percent": 67, "daylight_through_a_10_nm_film_percent": 76, "width_of_hyperbolic_range_eV": 0.19, "absorption_of_a_small_sphere_in_water_um2_per_um3": {"400 to 700 nm": 5.0, "700 to 1350 nm": 12}, "mean_interband_ε2_from_800_to_2500_nm": 14}, "ground_state": {"method": "r²SCAN+rVV10", "program": "dft", "energy_above_hull_meV_per_atom": 105, "magnetic_order": "none"}, "notes_on_the_results": {"notes": ["The free electrons' plasma energy is 2.05 eV (2.5 across c and 0.7 along c). The plasmon is given for light polarised across c, where the crystal conducts best. That polarisation's ε₁ first rises through zero at 0.39 eV, but with an ε₂ of 19 that is too damped to count as a plasmon. The lowest zero that is sharp, or has little loss, is the plasmon at 1.64 eV. By axis, the lowest plasmons are: 1.64 eV (a zero at 0.39 eV is too damped) across c and none under 8 eV (a zero at 0.18 eV is too damped) along c.", "Up to 8 eV, the mean ε₂ of the transitions between bands has local peaks of 25 at 0.7 eV and 11 at 4.0 eV. For light polarised across c, the ε₂ of the transitions between bands is already over 1 at 0.3 eV, the lowest energy that is looked at, so no onset is given. It is over 1 at the plasmon, so no clear window, in which it would stay under 1, opens there.", "At 633 nm, depending on the polarisation, it reflects 16% across c and 22% along c, a contrast of 7 points by the unrounded values.", "Between 0.5 and 5 eV, a small sphere of it in water absorbs with its most prominent peak at 1.54 eV, where its cross-section for each volume is 47 μm² per μm³ and ε is −2.9 + 2.2i for the polarisation that absorbs most. The sphere's plasmon needs ε₁ near −3.5 and a small ε₂.", "From 1.38 eV to 1.57 eV the crystal is hyperbolic: ε₁ is negative for one polarisation and positive for another, and in both larger in size than ε₂. The loss matters least at 1.48 eV, where ε is −5.1 + 3.4i across c and 6.0 + 0.39i along c. Its lower end is set by the negative ε₁, and just beyond it ε is −8.8 + 8.9i across c. Its upper end is set by the negative ε₁, and just beyond it ε is −1.7 + 1.7i across c."]}, "run_times": {"this_property": ["r²SCAN+rVV10 single point with independent-particle optics (10 atoms, 320 k-points, 142 bands, k·p interpolation between the k-points): 30 s on 16 vCPUs (AMD EPYC)."]}}